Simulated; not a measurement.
{"formula": "Ag2ZnGeS4", "space_group": "I-4", "property": "self-trapping of a carrier as a small polaron", "of": {"carrier": "electron"}, "method": {"name": "r²SCAN supercell at one k-point, searched from several distortions in PBEsol, with the carrier's self-interaction avoided by taking its energy from an orbital of the distorted, neutral cell and its forces from a run with a twentieth of it, and corrected for the cell's size", "program": "VASP 6.6.1, with our DFT code for the permittivities, and pydefect 0.10.1 for the correction", "known_error": "In 34 cases in oxides and halides, of which only three were free holes, it agreed with measurement on whether a carrier traps itself."}, "notes": ["A starting distortion around a single atom was calculated for Ge and Ag, and for no other element.", "The remaining notes are on the crystal's structure and ground state.", "r²SCAN puts Cu's and Ag's filled d levels too high, so such a compound's gap is typically 0.6 to 1.1 eV too narrow, and can close."], "structure": {"cell": {"a": 5.743, "c": 10.414}, "sites": [["Ag", "2a", 0, 0, 0], ["Ag", "2c", 0, 0.5, 0.25], ["Zn", "2b", 0, 0, 0.5], ["Ge", "2d", 0, 0.5, 0.75], ["S", "8g", 0.2101, 0.2598, 0.6275]], "relaxed_in": "r²SCAN", "starting_structure": "a calculated one from the Materials Project"}, "values": {"trapping_energy_eV": 0.0}, "ground_state": {"method": "r²SCAN", "program": "our DFT code", "energy_above_hull_meV_per_atom": 0, "magnetic_order": "none"}, "notes_on_the_results": {"notes": ["The supercell has 48 atoms, and its images lie 10.5 Å apart. In that cell, at one mean-value k-point, away from Γ, VASP relaxed three starting distortions with PBEsol, and then with r²SCAN the lowest that stayed localised and the likeliest that didn't. In r²SCAN, at that k-point, the undistorted cell's lowest empty orbital is 53% on S, 23% on Ge, 18% on Ag and 7% on Zn, counting only what lies within spheres about the atoms, which would miss much of it if it is s-like. The electron's level is the energy of the lowest empty orbital of the distorted, neutral cell.", "A localised electron is only metastable, and costs 0.40 eV more than a free one at the conduction-band bottom. So the trapping energy is given as 0. Its level lies 0.15 eV below that edge, and the distortion costs 0.55 eV.", "25% of its orbital is on one Ge, with 48% in all on four S nearby. The Ge's 4 bonds to S, of 2.24 Å, lengthen by 0.13 Å.", "These energies already include pydefect's correction for the cell's small size, mostly for the ions' polarisation beyond it. It lowers the electron's energy by 0.08 eV and deepens its level by 0.17 eV, but those parts depend on the supercell, and only the totals belong to the crystal. The correction uses a high-frequency permittivity of 6.3 to 6.6 by axis, and a static permittivity of 9.1 to 9.2 by axis."]}, "run_times": {"this_property": ["Our DFT code, r²SCAN single point (8 atoms, 4×4×4 k-mesh): 9 s on 4 vCPUs (Intel Xeon Platinum 8375C).", "Our DFT code, r²SCAN DFPT Γ-point phonons, permittivity and Born charges with their ground state (8 atoms, 128 k-points, further k-points of its own for the field's response): 2.9 min on 4 vCPUs (Intel Xeon Platinum 8375C).", "pydefect, finite-size charge corrections, 3 runs: 3 to 4 s each on 4 vCPUs (AMD EPYC), summing to 10 s."]}}